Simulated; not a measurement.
{"formula": "LiCo2O4", "space_group": "P2/m", "property": "magnetic ground state among collinear orders", "method": {"name": "r²SCAN+U (U = 2.3 eV on Co)", "program": "dft", "known_error": "On oxides and halides with a U in our tests, it told rightly whether a magnet has a net moment or is an antiferromagnet in 158 of 184, missed measured ordered moments by 0.3 μB on average, and gave an order to 10 of 11 that really have none. Its competing phases and elements may have used any of our builds. Put on one zero, their energies agreed within 0.13 meV per atom in nine of ten, but about one magnetic run in fifty ended in another state."}, "notes": ["The moments are spins alone, and a site's is that within a sphere whose radius is about 0.4 of its atom's shortest bond.", "A label such as Co1 counts that element's sites, in the structure's order.", "A real form can lie above another if it is made at high pressure or temperature. DFT can also misrank two forms, as r²SCAN puts rutile above anatase, and hcp Co above bcc.", "In our tests on oxides, the gap in r²SCAN with a U missed measured ones by 0.5 eV on average, and was about as often too wide as too narrow."], "caution": "Some of these results are doubtful; see the notes after them.", "structure": {"cell": {"a": 4.829, "b": 2.809, "c": 5.091, "beta": 109.9}, "sites": [["Li", "1a", 0, 0, 0], ["Co", "1f", 0, 0.5, 0.5], ["Co", "1g", 0.5, 0, 0.5], ["O", "2m", 0.2321, 0, 0.7015], ["O", "2n", 0.2515, 0.5, 0.2922]], "relaxed_in": "r²SCAN+U (U = 2.3 eV on Co)", "starting_structure": "a calculated one from the Materials Project"}, "values": {"magnetic_order": "antiferromagnetic", "kind_of_order_is_decided_in_this_method": true, "net_moment_μB_per_formula_unit": 0.0, "site_moments_μB": {"Co1": [1.02, -1.02]}, "list_of_orders": [{"order": "the ground state's order (spins opposed in all of the Co1–Co1 pairs at 2.80 Å, all at 4.83 Å and none at 5.10 Å)", "energy_meV_per_magnetic_atom": -18.6}, {"order": "spins opposed in all of the Co1–Co1 pairs at 2.80 Å, all at 4.83 Å and half at 5.10 Å", "energy_meV_per_magnetic_atom": -18.4}, {"order": "spins opposed in all of the Co1–Co1 pairs at 2.80 Å, all at 4.83 Å and all at 5.10 Å", "energy_meV_per_magnetic_atom": -18.2}, {"order": "spins opposed in all of the Co1–Co1 pairs at 2.80 Å, none at 4.83 Å and all at 5.10 Å", "energy_meV_per_magnetic_atom": -6.4}, {"order": "parallel spins", "energy_meV_per_magnetic_atom": 0}]}, "ground_state": {"method": "r²SCAN+U", "program": "dft", "energy_above_hull_meV_per_atom": 49}, "notes_on_the_results": {"notes": ["By their coarse meshes of k-points, the list's energies can be several meV off.", "Another structure of this formula, one from the Materials Project in space group I4_1/amd, lies 42 meV per atom below the crystal.", "Spins are opposed in all of the Co1–Co1 pairs at 2.81 Å. The spins form alternating (110) layers, 2.4 Å apart.", "This is the lowest state found from 16 collinear starts. The list's distances and energies, per magnetic atom, are from rougher runs with fewer k-points, on the structure relaxed from parallel spins. With the two compared states relaxed and with the full k-points, this state lies 19.7 meV per magnetic atom below parallel spins. The list leaves out further states, from −6.2 up. The atoms that count as magnetic here are half of the Co.", "The electrons with a U may settle in several states, and this is the lowest that a search found in this cell. A run that starts from free atoms' orbitals, with high parallel spins, ends instead in a metal with moments of 3.0 μB. That lies 174 meV per atom above the lowest state that a search of the orbitals finds, with both on a starting guess that a learned potential had relaxed and DFT hadn't."]}}